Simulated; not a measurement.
{"formula": "ScCuSi", "space_group": "P6_3mc", "property": "plasma frequency and Fermi velocity", "method": {"name": "r²SCAN", "program": "The DFT code and BoltzTraP2 26.3.1", "known_error": "In our tests on 28 metals, its plasma frequencies missed the measured ones by 13% in the median and were mostly too high, most of all in the magnets Fe and FeSn, at 1.7 and 2.6 times the measured."}, "notes": ["BoltzTraP2 interpolated the bands from 180 irreducible k-points. The sums over the Fermi surface are at 300 K, without spin–orbit coupling. The plasma frequency is Drude's, unscreened. All electrons are taken to have one mean free path λ, which isn't calculated. Correlations that make electrons heavier are left out."], "values": {"plasma_frequency_eV": 1.83, "rms_fermi_velocity_1e5_m_per_s": 4.01, "resistivity_times_mean_free_path_1e-16_ohm_m2": 65.9, "lowest_plasma_frequency_eV": 1.18, "highest_plasma_frequency_eV": 2.08, "resistivity_times_mean_free_path_along_best_axis_1e-16_ohm_m2": 52.5, "resistivity_times_mean_free_path_along_worst_axis_1e-16_ohm_m2": 135}, "structure": {"cell": {"a": 4.073, "c": 6.534}, "sites": [["Sc", "2a", 0, 0, 0], ["Cu", "2b", "1/3", "2/3", 0.195], ["Si", "2b", "1/3", "2/3", 0.7799]], "relaxed_in": "r²SCAN", "starting_structure": "a calculated one from the Alexandria database"}, "ground_state": {"method": "r²SCAN", "program": "dft", "energy_above_hull_meV_per_atom": 0, "magnetic_order": "none"}, "notes_on_the_results": {"notes": ["The plasma frequency is 2.08 eV in the ab plane and 1.18 along c, with a root mean square of 1.83. On their own k-mesh, these sums have 0.12 states per eV and atom at the Fermi level.", "The resistivity times λ is 52.5 × 10⁻¹⁶ Ω m² in the ab plane and 135 along c, with a harmonic mean of 65.9."]}, "run_times": {"this_property": ["r²SCAN single point with band energies, 3 runs (6 atoms, 600 k-points): from 10 s (bands at 180 k-points) to 25 s (bands at 320 k-points) on 4 vCPUs (AMD EPYC), summing to 52 s.", "BoltzTraP2, band interpolation and Boltzmann transport, 2 runs (6 atoms): 3 s (4 bands, 76 irreducible k-points) and 4 s (5 bands, 180 irreducible k-points) on 4 vCPUs (AMD EPYC).", "Together these used 3.9 vCPU-minutes."]}}